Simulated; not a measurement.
{"formula": "VFe5Rh6", "space_group": "P2/m", "property": "orbital make-up of the electronic states", "method": {"name": "r²SCAN, with Löwdin's projections of the states", "program": "our DFT code", "known_error": "In our tests on 61 crystals, our DFT code and VASP agreed within 0.05 eV on a centre and 1 point on a share nine times in ten, but another choice of orbitals often changes a share by 10 to 60% of itself, and typically moves a centre by 0.1 eV, or by 0.3 for an early metal's d and 0.7 for a metal's p."}, "notes": ["Our DFT code projects the states on free atoms' orbitals, made orthogonal by Löwdin's method, and our own script averages over energy, so counts and shares are approximate.", "A shell's centre is the mean energy of the middle 80% of its filled states, over all its element's atoms, and its marks are the means around their 10% and 90% points. Its count includes its share of the bonds, so a formally empty shell has one too.", "Energies are from the Fermi level, and states are counted down to −12 eV, or −17 for V 3d. A shell may have gaps between its marks, so its centre is a mean and needn't be a level. Weight in a distant band can pull a mark far out, and the centre too.", "Densities of states are of both spins, and are converged to about 5%, except beside narrow peaks and in dips. Those at the Fermi level are averaged over about 0.1 eV, so beside a steep edge they take in its tail.", "The rest of the states lies in shells that aren't named, such as most elements' outer s, or in no orbital, as between the atoms. Most metals' empty p shells aren't projected on, so their neighbours' counts and shares take in part of that weight.", "The remaining notes are on the crystal's structure and ground state.", "r²SCAN puts the magnetic metals Cr, Fe and Co too low in energy beside many of their compounds, so one that has been made can seem unstable, most of all where that element is among its competing phases.", "r²SCAN can give a metal moments that are too large, or that the real one lacks, and can choose the wrong order."], "caution": "The crystal's structure or ground state is in some doubt; see the notes after the results.", "values": {"filled_shells": {"V 3d": {"electrons_per_atom": 3.7, "centre_eV": -2.4, "lower_mark_eV": -4.9, "upper_mark_eV": -0.3}, "Fe 3d": {"electrons_per_atom": 6.4, "centre_eV": -3.85, "lower_mark_eV": -5.6, "upper_mark_eV": -1.4}, "Rh 4d": {"electrons_per_atom": 8.4, "centre_eV": -3.16, "lower_mark_eV": -5.4, "upper_mark_eV": -1.3}}, "states_at_the_fermi_level_per_eV_per_atom": 0.63, "mean_states_per_eV_per_atom_in_ranges_from_the_fermi_level": {"−1.5 to 0 eV": 0.74, "−0.3 to 0 eV": 0.58, "0 to 0.3 eV": 0.77, "0 to 1.5 eV": 1.17}, "shares_at_the_fermi_level_percent": {"Fe 3d": 44, "Rh 4d": 27, "V 3d": 15, "the rest": 14}, "states_at_the_fermi_level_per_eV_per_atom_of_its_element": {"V 3d": 1.16, "Fe 3d": 0.66, "Rh 4d": 0.34}}, "structure": {"cell": {"a": 4.309, "b": 5.837, "c": 6.609, "beta": 103.88}, "sites": [["V", "1a", 0, 0, 0], ["Fe", "1b", 0, 0.5, 0], ["Fe", "2m", 0.3076, 0, 0.6752], ["Fe", "2n", 0.3081, 0.5, 0.6703], ["Rh", "2j", 0.5, 0.2533, 0], ["Rh", "4o", 0.196, 0.2499, 0.3414]], "relaxed_in": "r²SCAN", "starting_structure": "a calculated one from the Alexandria database"}, "ground_state": {"method": "r²SCAN", "program": "our DFT code", "energy_above_hull_meV_per_atom": 46, "magnetic_order": "ferrimagnetic"}, "notes_on_the_results": {"notes": ["Within 1.5 eV of the Fermi level the density of states, per eV and atom and averaged over about 0.1 eV, is highest (1.51) at +1.20 eV. Within 1.5 eV of the Fermi level it is lowest (0.38) at −0.75 eV.", "The remaining notes are on the crystal's structure and ground state.", "The ground state leaves out spin–orbit coupling, which is strong on Rh, and can change or remove the moments, and with them the order and any gap."]}, "run_times": {"this_property": ["Our DFT code, r²SCAN single point with density of states (12 atoms, 324 k-points, 1,760-point k-mesh for the density of states, spin-polarised): 5.2 min on 16 vCPUs (Intel Xeon)."]}}